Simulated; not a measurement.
{"step": "TiCpCl2* → TiCpCl* + Cl*", "abbreviations": {"Cp": "cyclopentadienyl, C5H5"}, "face": "C54-TiSi₂(111)", "about": "Part of a network of reactions for the thermal atomic layer deposition of TiSi2 on itself. The slab was cut from the crystal at rev-vdW-DF2's lattice (a = 4.805, b = 8.267, c = 8.541 Å), and is 6.9 Å thick, with its lowest 42% of atoms held and Si outermost. In rev-vdW-DF2 it had the lowest surface energy of 26 endings of 9 low-index faces that aren't polar, each in its smallest cell, at chemical potentials midway between those of the film's equilibria with its two neighbouring solids. In rev-vdW-DF2's tests of this slab with Cl, CO and an adatom, a finer k-mesh than the energies' moved an energy of adsorption by up to 0.01 eV (1.1%), a wider cell (where the site was the same) by 0.006 eV (0.5%), and more held layers by 0.04 eV (3.5%), where the percentages are of those energies' mean size. The film is taken to be this form of the crystal, though it may grow in another, or be amorphous.", "method": "Plane-wave PAW DFT in our DFT code. rev-vdW-DF2 made the structures and vibrations, from starts that learned potentials proposed, and r²SCAN+rVV10, optB88-vdW and RPBE are single points on those structures. optB88-vdW is close kin to rev-vdW-DF2, so their agreement shows little, and RPBE has no dispersion, so it binds large fragments too weakly. A star marks what is adsorbed. Each fragment is alone in its cell on a clean face, where a film that grows is crowded and rough. Energies are electronic, with no zero-point energy unless they say so. The slab is Ti24Si48, with its lowest 30 atoms held, in a cell of 1.36 nm² by 25 Å, with a dipole correction. Its k-mesh is 2×2 shifted for structures and 3×3 for energies, which are extrapolated from a Gaussian smearing of 0.2 eV. Each energy had a search for lower electronic states. rev-vdW-DF2's also tested for a magnet, and the other methods have spin only where it found one. Wavenumbers are with the slab held still, so by the reduced mass the stretch of a bond to one of its atoms is too low, by up to about half where that atom is much the lighter. Reactants and products are each at their lowest found, and apart, from runs that aren't among those timed here. Atoms count as bonded within 1.22 times the sum of their covalent radii plus 0.1 Å, and hollows of different stacking aren't told apart.", "search": "The learned potential PET-MAD began 18 scans and 40 guesses with the bonds half made, and refined the lowest, which it also tried at 24 other places. Another learned potential climbed from 32 copies of the lowest tops. DFT tried 2 of the lowest paths, and a lower one may exist. Moves between sites and conformers are taken to be faster than the step. One calculator jumped between all these structures, which is the likely cause of any warning on its trajectory's energy.", "known_errors": ["Against 15 barriers of small molecules on Ru, Rh, Ir and NiAl, derived from measurements (three are those of functionals that match molecular beams, one of them RPBE), the mean absolute error was 0.41 eV (46% of the mean size) in rev-vdW-DF2, 0.50 (55%) in r²SCAN+rVV10, 0.35 (39%) in optB88-vdW and 0.16 (18%) in RPBE. On average rev-vdW-DF2 put the 7 from the gas 0.56 eV (77%) too low, the 5 splittings on the surface 0.29 eV (31%) too low and the 3 recombinations 0.28 eV (22%) too high. In rev-vdW-DF2, 29 differences between them of over 0.2 eV (0.87 on average) were 58% off, and 86% had the right sign. So rev-vdW-DF2 missed our pass mark (0.2 eV and 25%, with differences under 50% off and 85% right in sign). RPBE met it. Trends between faces are barely tested. No measured case had a halogen, a precursor or a large ligand, or was on Mo or a silicide.", "In all 26 whole reactions that were checked against tabulated enthalpies (of metal halides, carbonyls and RuO₄), all four methods put the way from the gaseous precursor to the film too far uphill, by a mean 1.6 to 1.9 eV a molecule (47% to 57% of the mean size). Their spread doesn't show this error, and how it's shared among the steps is unknown.", "A random 162 steps were searched again on PET-MAD alone, about three times as hard and from another seed. In rev-vdW-DF2 its top was over 0.1 eV lower (about 14% of a typical barrier) in 24, and that much higher in 11. Only 10 of the lower ones were converged saddles that lead to the products, and those were at most 0.5 eV lower.", "As a test of the program alone, VASP made r²SCAN+rVV10 single points on the same structures for 1099 steps of smaller fragments without spin. Its barriers differed from our DFT code's by a mean 0.004 eV (0.6% of their mean size), and by at most 0.03."], "outcome": "The top is a saddle that was converged on DFT's forces, with a negative curvature along its mode. DFT relaxations from its two sides gave the structures before and after it. Those could stop at 0.05 eV/Å, so either may be a shelf and no true minimum.", "top_above_the_reactants_eV": {"rev-vdW-DF2": 0.18, "r²SCAN+rVV10": 0.28, "optB88-vdW": 0.27, "RPBE": 0.37, "range": "0.19 eV, 69% of their mean size (0.10 eV without RPBE)"}, "reaction_energy_eV": {"rev-vdW-DF2": -0.07, "r²SCAN+rVV10": -0.02, "optB88-vdW": 0.04, "RPBE": 0.01, "range": "0.11 eV, of values near zero (0.11 eV without RPBE)", "signs": "differ"}, "rates": {"about": "By transition-state theory, at kT/h over the highest in free energy of the top and the two sides, with no tunnelling, diffusion or count of equivalent paths. Where two fragments meet, a constant is per site, and is to be multiplied by both coverages. The adsorbate's atoms vibrate harmonically on a rigid slab, with imaginary modes and those under 50 cm⁻¹ raised to that, which understates the entropy of what is loosely bound.", "°C": [200, 300, 400], "forward": {"rev-vdW-DF2_zero_point_change_to_the_top_eV": -0.02, "rev-vdW-DF2_prefactor_over_the_top_at_300_°C_per_s": "1.6e+12", "log10_rate_constant_per_s": {"rev-vdW-DF2": [10.4, 10.7, 11.0], "r²SCAN+rVV10": [9.3, 9.9, 10.2], "optB88-vdW": [9.5, 10.0, 10.3], "RPBE": [8.4, 9.1, 9.5], "range": [2.0, 1.6, 1.5], "range_without_RPBE": [1.1, 0.8, 0.8]}}, "backward": {"rev-vdW-DF2_zero_point_change_to_the_top_eV": -0.01, "rev-vdW-DF2_prefactor_over_the_top_at_300_°C_per_s": "2.5e+12", "log10_rate_constant_per_s": {"rev-vdW-DF2": [9.7, 10.2, 10.5], "r²SCAN+rVV10": [9.3, 9.8, 10.2], "optB88-vdW": [10.1, 10.5, 10.8], "RPBE": [8.6, 9.2, 9.7], "range": [1.5, 1.3, 1.1], "range_without_RPBE": [0.8, 0.7, 0.6]}}}, "in_rev-vdW-DF2": {"apart": {"TiCpCl2*": "Ti to 2 Si and 1 Ti; Cl to 1 Ti", "TiCpCl*": "Ti to 4 Si and 1 Ti; Cl to 1 Ti", "Cl*": "Cl to 1 Si and 1 Ti"}, "along_the_path": {"before": {"eV_against_the_top_on_the_structures_mesh": -0.17, "parting_Ti1–Cl12_Å": 2.55, "bonded": "Ti to 3 Si and 2 Ti; Cl to 1 Ti; Cl to 1 Si and 1 Ti"}, "top": {"eV_against_the_top_on_the_structures_mesh": 0.0, "parting_Ti1–Cl12_Å": 3.42, "bonded": "Ti to 3 Si and 1 Ti; Cl to 1 Ti; Cl to 1 Si and 1 Ti"}, "after": {"eV_against_the_top_on_the_structures_mesh": -0.01, "parting_Ti1–Cl12_Å": 3.79, "bonded": "Ti to 3 Si and 1 Ti; Cl to 1 Ti; Cl to 1 Si and 1 Ti"}}, "at_the_top": {"bonds_to_the_slab_Å": {"Ti1–Si(s)": [2.61, 2.75, 2.87], "Ti1–Ti(s)": [2.98], "Cl12–Ti(s)": [2.51], "Cl13–Si(s)": [2.47], "Cl13–Ti(s)": [2.79]}, "own_bonds_Å": {"Ti1–C2": 2.41, "Ti1–C4": 2.37, "C2–C4": 1.42, "Ti1–C6": 2.33, "C4–C6": 1.42, "Ti1–C8": 2.35, "C6–C8": 1.42, "Ti1–C10": 2.39, "C2–C10": 1.42, "C8–C10": 1.42, "Ti1–Cl13": 2.58}, "bader_charge_e": -0.3, "bader_charges_e": {"Ti1": 1.37, "C2": -0.13, "C4": -0.12, "C6": -0.14, "C8": -0.14, "C10": -0.15, "Cl12": -0.65, "Cl13": -0.66}, "work_function_eV": {"clean": 4.68, "with_it": 4.44}, "d_band_centre_of_the_bonded_atoms_when_clean_eV": 1.1, "largest_move_of_a_slab_atom_Å": 0.17, "wavenumbers_cm-1": "34i 62 65 70 82 106 112 127 159 176 201 212 306 314 365 589 592 798 809 817 824 825 887 900 1001 1007 1049 1055 1119 1246 1353 1363 1418 1426 3127 3134 3143 3148 3158", "structure_Å": "Ti1 0.00 0.00 1.13; C2 -1.79 -0.41 2.69; H3 -2.83 -0.22 2.44; C4 -0.89 0.52 3.27; H5 -1.10 1.55 3.52; C6 0.37 -0.13 3.43; H7 1.28 0.32 3.81; C8 0.24 -1.47 2.95; H9 1.01 -2.23 2.99; C10 -1.10 -1.63 2.49; H11 -1.52 -2.54 2.09; Cl12 3.34 -0.49 1.65; Cl13 1.00 2.35 1.49; Ti(s) 0.05 0.24 -1.84; Si(s) -1.00 -2.00 -0.68; Si(s) 1.27 -2.18 0.02; Si(s) -1.78 1.58 0.05; Ti(s) 3.02 -0.51 -0.84; Ti(s) -0.08 3.30 -0.90; Si(s) 1.92 1.78 -0.74"}}, "run_times": ["a search for a fragment's poses with the learned potential PET-MAD (85 atoms): 557 s on 16 vCPUs (AMD EPYC).", "a search for a step's saddles with the learned potential PET-MAD (85 atoms): 422 s on 16 vCPUs (AMD EPYC).", "rev-vdW-DF2 search for a saddle and its ends in our DFT code, with the learned potential PET-MAD choosing the steps (85 atoms): 543 s on 16 vCPUs (AMD EPYC).", "rev-vdW-DF2 relaxation of a slab in our DFT code (72 atoms): 25 s on 16 vCPUs (AMD EPYC).", "rev-vdW-DF2 single point on a slab in our DFT code, with a search for lower electronic states, 3 runs (72 to 85 atoms): 14 to 272 s each on 16 vCPUs (AMD EPYC).", "r²SCAN+rVV10 single point on a slab in our DFT code, with a search for lower electronic states, 2 runs (72 to 85 atoms): 85 to 139 s each on 16 vCPUs (AMD EPYC).", "optB88-vdW single point on a slab in our DFT code, with a search for lower electronic states, 2 runs (72 to 85 atoms): 27 to 47 s each on 16 vCPUs (AMD EPYC).", "RPBE single point on a slab in our DFT code, with a search for lower electronic states, 2 runs (72 to 85 atoms): 19 to 27 s each on 16 vCPUs (AMD EPYC).", "searches for saddles and their ends with a learned potential, and not DFT (85 atoms): 16 s on one shared H100.", "rev-vdW-DF2 force constants of an adsorbate by finite differences in our DFT code, 3 runs (85 atoms): 307 to 435 s each on 16 vCPUs (AMD EPYC)."]}